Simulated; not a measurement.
{"formula": "Rb2GeF6", "space_group": "P-3m1", "property": "Raman spectrum", "method": {"name": "harmonic modes at Γ, from force constants, Born charges and Raman tensors by perturbation theory in r²SCAN, with Placzek's formula for a powder's areas at 532 nm and 300 K, off resonance", "program": "The DFT code, with our own scripts for the modes, their symmetries and their areas", "known_error": "In our tests on 40 insulators, half of 110 measured Raman lines were met within 1.4%, and nine in ten within 7%; the line of largest area was the one that is measured strongest in 8 of 10 crystals (whose spectra we took from memory), and no efficiency was set against a measured one."}, "notes": ["Strongest means of largest area. Widths aren't calculated, and a narrow line may stand taller.", "Only a few kinds of bond are examined in naming a mode's motion, so it may also stretch others.", "The remaining notes are on the crystal's structure and ground state.", "The gap of a halide in r²SCAN is typically 25 to 35% too narrow, by our tests."], "structure": {"cell": {"a": 5.828, "c": 4.771}, "sites": [["Rb", "2d", "1/3", "2/3", 0.3018], ["Ge", "1a", 0, 0, 0], ["F", "6i", 0.1481, 0.8519, 0.7868]], "relaxed_in": "r²SCAN", "starting_structure": "a measured one from the Crystallography Open Database"}, "values": {"lines_allowed_by_symmetry": 7, "strongest_line_cm-1": 604, "strongest_line_percent_of_area": 62, "strongest_line_efficiency_1e-9_per_cm_per_sr": 33, "total_efficiency_1e-9_per_cm_per_sr": 53, "lines": [{"frequency_cm-1": 71, "symmetry": "A1g", "area_percent_of_strongest": 6, "kinetic_energy_and_motion": "Rb 100%"}, {"frequency_cm-1": 79, "symmetry": "Eg", "area_percent_of_strongest": 10, "kinetic_energy_and_motion": "F 67%, Rb 33%; turns GeF₆ groups"}, {"frequency_cm-1": 104, "symmetry": "Eg", "area_percent_of_strongest": 4, "kinetic_energy_and_motion": "Rb 66%, F 34%"}, {"frequency_cm-1": 322, "symmetry": "A1g", "area_percent_of_strongest": 6, "kinetic_energy_and_motion": "F 100%; bends GeF₆ groups"}, {"frequency_cm-1": 323, "symmetry": "Eg", "area_percent_of_strongest": 22, "kinetic_energy_and_motion": "F 100%; bends GeF₆ groups"}, {"frequency_cm-1": 461, "symmetry": "Eg", "area_percent_of_strongest": 14, "kinetic_energy_and_motion": "F 100%; stretches Ge–F antisymmetrically"}, {"frequency_cm-1": 604, "symmetry": "A1g", "area_percent_of_strongest": 100, "kinetic_energy_and_motion": "F 100%; stretches Ge–F symmetrically"}], "optical_modes_by_where_symmetry_allows_them": {"Raman": "3A1g + 4Eg", "infrared": "3A2u + 4Eu", "neither Raman nor infrared": "A1u + A2g"}, "mean_electronic_permittivity": 2.07}, "ground_state": {"method": "r²SCAN", "program": "dft", "energy_above_hull_meV_per_atom": 0, "magnetic_order": "none"}, "notes_on_the_results": {"notes": ["In the vibration at 604 cm⁻¹, with the largest move of an atom taken as 0.1 Å, the first-order changes of length include +0.10 Å for Ge–F (1.81 Å long) and −0.10 to 0.00 Å for Rb–F (2.95 to 3.09 Å long, and changing most at 2.98).", "A separate calculation of its harmonic spectrum, by frozen waves, found no imaginary mode at its own wavevectors."]}, "run_times": {"this_property": ["r²SCAN DFPT Γ-point phonons, permittivity and Born charges with their ground state (9 atoms, 80 k-points, further k-points of its own for the field's response): 13 s on 16 vCPUs (Intel Xeon).", "r²SCAN DFPT Raman tensors and χ⁽²⁾ with their ground state (9 atoms, 36 k-points, further k-points of its own for the field's response): 17 s on 16 vCPUs (Intel Xeon).", "Together these used 8.0 vCPU-minutes."]}}